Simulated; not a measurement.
{"formula": "KSmP2S6", "space_group": "P2_1", "property": "electric field gradients and quadrupole couplings", "method": {"name": "r²SCAN", "program": "our DFT code", "known_error": "In our tests on 74 crystals, 83 quadrupole couplings of various elements lay typically 10% from the measured ones, and within 25% four times in five, though small ones can be far off."}, "notes": ["The gradients are for atoms at rest. Vzz is the tensor's principal value of largest size. A coupling is the size of eQVzz/h, for the isotope's tabulated quadrupole moment Q (Stone, IAEA, INDC(NDS)-0833, 2021). A site's number counts its element's sites in the structure's order.", "Any hyperfine field from the 4f moments of Sm is left out.", "The remaining notes are on the crystal's structure and ground state.", "Sm is calculated as trivalent, with its 4f electrons held in the core, so their moment and levels are left out. Its PAW file is pslibrary's, regenerated with an added f projector that was set by agreement with VASP.", "Sm's empty 4f level may really lie below the conduction band, and narrow the gap.", "The gap in r²SCAN is usually too narrow, unless a real 4f level lies inside it."], "caution": "Some of these results are doubtful; see the notes after them.", "values": {"sites": {"K": {"Vzz_1e21_V_per_m2": 0.54, "asymmetry": 0.67, "Vzz_axis": "at 68° to its shortest bond (to S)", "isotope": "39K", "quadrupole_coupling_size_MHz": 0.786, "highest_NQR_line_MHz": 0.421}, "Sm": {"Vzz_1e21_V_per_m2": null}, "P1": {"Vzz_1e21_V_per_m2": -2.47, "asymmetry": 0.67}, "P2": {"Vzz_1e21_V_per_m2": -2.07, "asymmetry": 0.91}, "S1": {"Vzz_1e21_V_per_m2": 18.1, "asymmetry": 0.27, "isotope": "33S", "quadrupole_coupling_size_MHz": 30.3, "highest_NQR_line_MHz": 15.4}, "S2": {"Vzz_1e21_V_per_m2": 17.5, "asymmetry": 0.19, "isotope": "33S", "quadrupole_coupling_size_MHz": 29.4, "highest_NQR_line_MHz": 14.8}, "S3": {"Vzz_1e21_V_per_m2": 17.0, "asymmetry": 0.31, "isotope": "33S", "quadrupole_coupling_size_MHz": 28.5, "highest_NQR_line_MHz": 14.5}, "S4": {"Vzz_1e21_V_per_m2": 18.4, "asymmetry": 0.13, "isotope": "33S", "quadrupole_coupling_size_MHz": 30.8, "highest_NQR_line_MHz": 15.5}, "S5": {"Vzz_1e21_V_per_m2": 17.3, "asymmetry": 0.17, "isotope": "33S", "quadrupole_coupling_size_MHz": 29.1, "highest_NQR_line_MHz": 14.6}, "S6": {"Vzz_1e21_V_per_m2": 16.5, "asymmetry": 0.02, "isotope": "33S", "quadrupole_coupling_size_MHz": 27.7, "highest_NQR_line_MHz": 13.9}}}, "structure": {"cell": {"a": 6.544, "b": 7.438, "c": 10.055, "beta": 92.9}, "sites": [["K", "2a", 0.1908, 0, 0.5008], ["Sm", "2a", 0.2866, 0.2254, 0.9972], ["P", "2a", 0.1729, 0.714, 0.8298], ["P", "2a", 0.3002, 0.4917, 0.7098], ["S", "2a", 0.0953, 0.2999, 0.2512], ["S", "2a", 0.0974, 0.2919, 0.7318], ["S", "2a", 0.1344, 0.5992, 0.0124], ["S", "2a", 0.3322, 0.5789, 0.5268], ["S", "2a", 0.3986, 0.9059, 0.8344], ["S", "2a", 0.4445, 0.923, 0.1728]], "relaxed_in": "r²SCAN", "starting_structure": "a calculated one from the Open Quantum Materials Database"}, "ground_state": {"method": "r²SCAN", "program": "our DFT code", "energy_above_hull_meV_per_atom": 0, "magnetic_order_without_4f_moments": "none"}, "notes_on_the_results": {"notes": ["In 10²¹ V/m², Vzz comes out as +6.8 (asymmetry 0.82) at Sm. That isn't given as a value, since the 4f electrons are frozen as a round shell, which leaves out their own gradient.", "Where the asymmetry is near 1, Vzz's sign and axis say little."]}, "run_times": {"this_property": ["Our DFT code, r²SCAN single point with electric field gradients (20 atoms, 90 k-points): 16 s on 16 vCPUs (AMD EPYC)."]}}